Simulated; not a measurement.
{"formula": "Co2Rh9Zn", "space_group": "P4/mmm", "property": "relaxed structure and formation energy", "method": {"name": "r²SCAN", "program": "dft", "known_error": "On magnetic metals in our tests, it missed measured formation enthalpies by 0.08 eV per atom and volumes by 2% on average. Its competing phases and elements may have used any of our builds. Put on one zero, their energies agreed within 0.13 meV per atom in nine of ten, but about one magnetic run in fifty ended in another state."}, "notes": ["A learned potential took the relaxation's first steps, and DFT finished it. No distortion of lower symmetry was looked for, except any that an order of spins or orbitals brings, so the crystal may be unstable against one.", "The hull is built from a list of measured and predicted phases of these elements, in the same method. Most of those were relaxed by a learned potential and then loosely by DFT, which in a few left the potential's cell as it was.", "In our tests the cohesive energies of 22 transition metals missed by 0.4 eV per atom on average, and a compound carries its elements' errors in proportion.", "The states at the Fermi level are averaged over about 0.1 eV.", "A label such as Rh1 counts that element's sites, in the structure's order.", "The formation energy is relative to ferromagnetic fcc Co (lower in r²SCAN than its usual form), fcc Rh and hcp Zn.", "Our list of phases has no other structure of this formula, so none was compared.", "r²SCAN puts the magnetic metals Cr, Fe and Co too low in energy beside many of their compounds, so one that has been made can seem unstable, most of all where that element is among its competing phases. In our tests, the formation energies of CoSb, Co₂P, Zr₂Co, HfCo₂, FeGe, FeSi and Cr₃Si lay about 0.1 to 0.2 eV per atom above measured ones, but those of Pt's alloys with Cr or Fe (CrPt₃, FePt, FePt₃ and Fe₃Pt) lay about as far below.", "r²SCAN can give a metal moments that are too large, or that the real one lacks, and can choose the wrong order."], "values": {"formation_energy_eV_per_atom": -0.035, "energy_above_hull_meV_per_atom": 46, "cohesive_energy_eV_per_atom": 5.03, "band_gap_eV": 0.0, "states_at_fermi_level_per_eV_per_atom": 0.86, "unenhanced_sommerfeld_coefficient_mJ_per_K2_per_mol_of_atoms": 2.04, "density_g_per_cm3": 11.48, "volume_Å3_per_atom": 13.38, "magnetic_order": "ferromagnetic", "kind_of_order_is_decided_in_this_method": true, "net_moment_μB_per_formula_unit": 8.01, "dimensions_of_bonding": 3, "is_polar": false, "nearest_neighbours_Å": {"Co–Rh": 2.61, "Rh–Rh": 2.64, "Rh–Zn": 2.66}, "neighbours": {"Co": "12 Rh (4 at 2.61, 4 at 2.66 and 4 at 2.68 Å) [cuboctahedron]", "Rh1": "4 Zn at 2.66 Å and 8 Rh at 2.70 Å [cuboctahedron]", "Rh2": "8 Rh (4 at 2.65 and 4 at 2.66 Å) and 4 Co at 2.68 Å [cuboctahedron]", "Rh3": "8 Rh (4 at 2.64 and 4 at 2.65 Å) and 4 Co at 2.66 Å [cuboctahedron]", "Rh4": "2 Co at 2.61 Å, 8 Rh (2 at 2.64, 4 at 2.66 and 2 at 2.70 Å) and 2 Zn at 2.70 Å [cuboctahedron]", "Zn": "12 Rh (4 at 2.66 and 8 at 2.70 Å) [cuboctahedron]"}, "shortest_distances_of_other_pairs_Å": {"Co–Zn": 3.75, "Co–Co": 3.77, "Zn–Zn": 3.77}, "lowest_mixture_of_other_formulas": [{"formula": "Rh", "share_of_atoms": 0.524}, {"formula": "Co7Rh6", "space_group": "R-3m", "share_of_atoms": 0.309, "formation_energy_eV_per_atom": -0.029, "structure_is_from": "our own calculations"}, {"formula": "RhZn", "space_group": "Pm-3m", "share_of_atoms": 0.167, "formation_energy_eV_per_atom": -0.436, "structure_is_from": "the Materials Project"}], "energy_above_that_mixture_meV_per_atom": 46}, "structure": {"cell": {"a": 3.766, "c": 11.317}, "sites": [["Co", "2g", 0, 0, 0.3315], ["Rh", "1c", 0.5, 0.5, 0], ["Rh", "2e", 0, 0.5, 0.5], ["Rh", "2h", 0.5, 0.5, 0.3357], ["Rh", "4i", 0, 0.5, 0.1716], ["Zn", "1a", 0, 0, 0]], "relaxed_in": "r²SCAN", "before_relaxation": {"source": "a calculated one from the Alexandria database", "space_group": "P4/mmm", "cell": {"a": 3.798, "c": 11.454}, "sites": [["Co", "2g", 0, 0, 0.3315], ["Rh", "1c", 0.5, 0.5, 0], ["Rh", "2e", 0, 0.5, 0.5], ["Rh", "2h", 0.5, 0.5, 0.336], ["Rh", "4i", 0, 0.5, 0.1719], ["Zn", "1a", 0, 0, 0]]}}, "run_times": {"relaxation_and_ground_state": ["The learned potential PET-OMat, first guess at the structure, which DFT may not use (12 atoms): 7 s on 4 vCPUs (Intel Xeon).", "r²SCAN single point, 6 runs (12 atoms): from 19 s (288 k-points, light settings) to 71 s (384 k-points, spin-polarised, light settings) on 4 vCPUs (Intel Xeon), summing to 4.6 min.", "r²SCAN single point, 14 runs (spin-polarised): from 23 s (24 atoms, 144 k-points, light settings) to 2.5 min (24 atoms, 392 k-points) on 16 vCPUs (Intel Xeon), summing to 13 min.", "r²SCAN relaxation, 3 runs (12 atoms, spin-polarised, 4 steps): from 39 s (588 k-points) to 51 s (256 k-points) on 16 vCPUs (Intel Xeon), summing to 2.3 min.", "r²SCAN single point with band energies (12 atoms, 784 k-points, bands at 149 k-points, spin-polarised): 57 s on 16 vCPUs (Intel Xeon).", "Together these used 4.5 vCPU-hours."]}}